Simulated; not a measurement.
{"formula": "Am2Sn2O7", "space_group": "Fd-3m", "property": "magnetic ordering temperature, exchange couplings and magnons", "method": {"name": "r²SCAN fit to collinear orders' energies, with a classical Monte Carlo", "program": "The DFT code and UppASD 6.0.2", "known_error": "Our tests had too few crystals with such spins to give its error."}, "notes": ["The couplings are from the energies of collinear orders, with the relaxed crystal held. 10 runs were made, in cells of up to 44 atoms. The k-meshes have 32 to 64 points.", "The Curie–Weiss temperature is much rougher than an ordering temperature, and can have the wrong sign where couplings compete.", "With the same couplings, quantum spins S would have mean-field and Curie–Weiss temperatures (S + 1)/S times as large as these classical ones.", "The remaining notes are on the crystal's structure and ground state.", "Nearly all the compounds of Am from which the hull is built are copies of like elements' compounds, so a missing competing phase is likelier than usual.", "A partly filled 5f shell has several states in r²SCAN, and a calculation can end in one that is up to 0.1 eV per atom above the lowest, with another gap and another ranking of the magnetic orders. In our tests against measurement, r²SCAN bound trivalent americium too weakly, by about 0.8 eV for each Am atom, and tetravalent by 0.4. So it can make americium divalent where it really isn't.", "The ground state's moments on americium are the spins alone, without the orbital moments that spin–orbit coupling brings. In trivalent americium, the usual kind, the orbital moment cancels the spin, so americium may really have no moment.", "r²SCAN puts the filled 5f levels of americium too high and the empty ones too low, so the real gap may be much wider than r²SCAN's, as it was by 1.5 to 2 eV in our tests of three dioxides.", "The ground state's two gaps alone don't show whether spin–orbit coupling has inverted the bands.", "With spin–orbit coupling a gap in r²SCAN is usually too narrow, unless the bands are inverted, so it needn't be nearer the real one than the gap without.", "r²SCAN can choose the wrong magnetic order, or give one to a crystal that really has none."], "structure": {"origin_choice": 2, "cell": {"a": 10.571}, "sites": [["Am", "16c", 0, 0, 0], ["Sn", "16d", 0.5, 0.5, 0.5], ["O", "8a", 0.125, 0.125, 0.125], ["O", "48f", 0.4165, 0.125, 0.125]], "relaxed_in": "r²SCAN", "starting_structure": "a guess, made by putting other elements into another crystal's structure, with its cell estimated from like compounds, by learned potentials and a fit to DFT's volumes"}, "values": {"curie_temperature_K": null}, "ground_state": {"method": "r²SCAN", "program": "dft", "energy_above_hull_meV_per_atom": 0, "magnetic_order": "ferromagnetic"}, "notes_on_the_results": {"notes": ["Because of the f moments of Am, none of the figures below is given as a value.", "They are fitted to E = −Σ J e·e over pairs of unit vectors, so a positive J favours parallel spins. There are 4 couplings, out to 7.5 Å, which take in those of longer bonds. Of the couplings, 1 is too small to tell from none, and taken as none. The fit misses the energies by 0.06 meV per spin, where those energies span 14 meV per spin. The spins are Am 6.0 μB, by the orders' net moments. Spin–orbit coupling is left out, and the functional describes the f moments of Am badly, so what follows may be far from the truth.", "The chief couplings in meV, each with the first atom's number of such neighbours: Am–Am +3.37 (6 at 3.74 Å), −0.03 (12 at 6.47 Å), +0.09 (6 at 7.47 Å).", "All of one atom's couplings add up to: Am +20.4 meV.", "In the model this order is stable against every small turn, so no spiral, canting or other order lies lower.", "In a classical Monte Carlo (UppASD) it orders at 52 K, against 79 K in mean field. The Curie–Weiss temperature is +79 K for these classical spins.", "Magnons, by UppASD's linear spin-wave theory without anisotropy: their band is 9.2 meV wide, and the stiffness D of ħω = Dq² is 16 meV Å². That is an exchange stiffness A of 0.53 pJ/m."]}, "run_times": {"this_property": ["r²SCAN single point, 3 runs (22 atoms, 4×4×4 k-mesh, spin-polarised): 29 to 50 s each on 4 vCPUs (AMD EPYC), summing to 2.0 min.", "r²SCAN single point, 7 runs (44 atoms, spin-polarised): from 48 s (36 k-points) to 2.7 min (32 k-points) on 16 vCPUs (Intel Xeon), summing to 11 min.", "UppASD, classical Heisenberg Monte Carlo temperature scan with the model's ground state and spin waves (4 spins and 48 couplings per cell, supercells of some thousands of spins): 19 s on 16 vCPUs (AMD EPYC).", "Together these used 3.2 vCPU-hours."]}}